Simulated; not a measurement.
{"formula": "YZn3N3", "space_group": "P6_3/mmc", "property": "refractive index and optical absorption", "method": {"name": "r²SCAN by independent particles, moved to HSE06's gap, without excitons, local fields, phonons or spin–orbit coupling", "program": "dft", "known_error": "In our tests on 54 crystals with direct gaps over 1.2 eV, it missed the refractive index measured below the gap by 3% on average, while Abbe numbers were about a quarter too high, and absorption near the edge was often only half the measured."}, "notes": ["The onsets share the error of HSE06's gap. In our tests on 150 semiconductors to which it gave 1 to 4 eV, HSE06 missed the measured gap by 0.3 eV on average, and was up to about 1 eV too narrow in ionic ones."], "values": {"refractive_index_at_long_wavelengths": 2.54, "electronic_permittivity": 6.44, "refractive_index_at_589_nm": 2.73, "refractive_index_at_589_nm_by_polarisation": {"across c": 2.75, "along c": 2.69}, "birefringence_at_long_wavelengths": 0.012, "birefringence_at_589_nm": 0.06, "abbe_number": null, "onset_of_direct_absorption_at_1_per_μm_eV": 1.87, "onset_above_band_gap_eV": 0.03, "onset_of_direct_absorption_at_10_per_μm_eV": 3.25, "direct_absorption_at_589_nm_per_μm": 2.8, "efficiency_of_an_ideal_solar_cell_0.5_μm_thick_by_direct_absorption_percent": 24.2}, "structure": {"cell": {"a": 3.4, "c": 17.219}, "sites": [["Y", "2a", 0, 0, 0], ["Zn", "2c", "1/3", "2/3", 0.25], ["Zn", "4f", "1/3", "2/3", 0.6329], ["N", "2d", "1/3", "2/3", 0.75], ["N", "4f", "1/3", "2/3", 0.0803]], "relaxed_in": "r²SCAN", "starting_structure": "a guess, made by putting other elements into a structure that a learned potential had relaxed, and scaling its cell"}, "ground_state": {"method": "r²SCAN", "program": "dft", "energy_above_hull_meV_per_atom": 0, "magnetic_order": "none"}, "notes_on_the_results": {"notes": ["Every transition is moved up by 0.90 eV, which makes the least direct gap 1.85 eV, as in HSE06. That is also its band gap.", "The transition across r²SCAN's least direct gap, at Γ, is allowed: its Kane energy 2|p|²/m is 3.0 eV, as a mean over polarisations (4.5 across c and 0.00 along c). That is summed over the 2 transitions within about 0.03 eV of the lowest.", "Some polarisation reaches 1 per μm at 1.86 eV, and at 2.74 eV all of them do, a spread of 0.88 eV. By axis, it is first reached at 1.86 eV across c and 2.74 eV along c.", "Up to 9 eV, the mean ε₂, smoothed, has peaks of 8.2 at 5.2 eV and 7.9 at 7.2 eV.", "Light of 589 nm lies above the direct gap, so the index there is the real part of a complex one, which we haven't tested and which can change fast with the wavelength. The mean index doesn't rise from 656 nm to 486, where it is 2.77 and 2.74, so it has no Abbe number.", "Sunlight (AM1.5G) offers 18.4 mA/cm² above the band gap of 1.85 eV, of which a film 500 nm thick on a mirror, with no reflection at its front, absorbs 17.0. With only the radiative loss of a perfect absorber with that gap, a film's efficiency would be 24.2%.", "The remaining notes are on the crystal's structure and ground state.", "At its size, the gap in r²SCAN is typically 20 to 40% too narrow, by our tests, and can be under half the real one."]}, "run_times": {"this_property": ["HSE06 single point (14 atoms, 128 k-points): 33 s on 16 vCPUs (Intel Xeon).", "r²SCAN single point with independent-particle optics, 2 runs (14 atoms, 242 k-points): 14 s (1 k-point for the optics, 29 empty bands) and 2.7 min (50 empty bands) on 4 vCPUs (AMD EPYC).", "Together these used 20 vCPU-minutes."]}}